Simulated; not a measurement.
{"formula": "HfIrPdAl", "space_group": "F-43m", "property": "Bader charges", "method": {"name": "r²SCAN, with Bader's analysis of the density", "program": "our DFT code", "known_error": "In our tests on over 100 crystals, our DFT code's and VASP's mean charges of an element differed by 0.01 e in the median, and by about 0.3 e at most, in perchlorates, where our DFT code's match a calculation with all the electrons."}, "notes": ["A Bader charge is not an oxidation state: in a salt it's usually smaller, and in an alloy it also counts how the atoms share the space.", "Our own script averages the atoms' charges, and gives any maximum of the density on a bond between two like atoms of a non-metal or metalloid to those atoms.", "Electrons between the atoms, as in an electride, count as an atom's unless the density has a maximum there.", "The values leave out spin–orbit coupling."], "structure": {"cell": {"a": 6.341}, "sites": [["Hf", "4a", 0, 0, 0], ["Ir", "4c", 0.25, 0.25, 0.25], ["Pd", "4d", 0.75, 0.75, 0.75], ["Al", "4b", 0.5, 0.5, 0.5]], "relaxed_in": "r²SCAN", "starting_structure": "a calculated one from the Alexandria database"}, "values": {"mean_charges_e": {"Hf": 1.81, "Ir": -2.41, "Pd": -1.11, "Al": 1.71}, "mean_basin_volumes_Å3": {"Hf": 12.0, "Ir": 25.5, "Pd": 18.9, "Al": 7.3}}, "ground_state": {"method": "r²SCAN", "program": "our DFT code", "energy_above_hull_meV_per_atom": 48, "magnetic_order": "none"}, "run_times": {"this_property": ["Our DFT code, r²SCAN single point with Bader charges (4 atoms, 15×15×15 k-mesh): 18 s on 4 vCPUs (AMD EPYC)."]}}